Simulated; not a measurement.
{"formula": "MgGeN2", "space_group": "I-42d", "property": "Seebeck coefficient against doping and temperature", "of": {"carriers": "electrons"}, "method": {"name": "Boltzmann equation at a constant relaxation time, on r²SCAN's bands with spin–orbit coupling", "program": "The DFT code and BoltzTraP2 26.3.1", "known_error": "In our only tests with gaps over 1 eV in r²SCAN, on three oxides and TiCoSb, whose gaps reach 2.2 eV, it fell short of all 14 measured coefficients, typically by a third."}, "notes": ["BoltzTraP2 interpolated the bands from 183 k-points that symmetry leaves distinct, and misses further points near the edges by about 1 meV.", "Each mass is that of one parabolic band with as many electrons and the same conductivity or Seebeck coefficient.", "The values without an axis are for grains of all orientations side by side.", "While one sign of carrier conducts, the coefficient depends on how the relaxation time changes with energy, and not on its length. The second set of values has scattering in proportion to the density of states, which in doped crystals missed measurements by more, nearly always falling short, and sometimes had the wrong sign.", "The highest power factor is sought among the dopings of 10¹⁷ to 10²¹ per cm³ that give the coefficient the carriers' own sign, and leave the Fermi level within 0.5 eV of the gap.", "Doping only moves the Fermi level in the static crystal's bands, which is crude at 10²¹ per cm³. Phonon drag and polarons are left out, and whether the crystal can be so doped or so heated isn't calculated.", "The remaining notes are on the crystal's structure and ground state.", "The gap in r²SCAN is typically 20 to 30% too narrow, by our tests."], "caution": "Some of these results are doubtful; see the notes after them.", "structure": {"cell": {"a": 4.681, "c": 8.559}, "sites": [["Mg", "4a", 0, 0, 0], ["Ge", "4b", 0, 0, 0.5], ["N", "8d", 0.2889, 0.25, 0.125]], "relaxed_in": "r²SCAN", "starting_structure": "a calculated one from the Alexandria database"}, "values": {"net_doping_per_cm3": [1e+18, 1e+19, 1e+20, 1e+21], "seebeck_coefficient_microvolt_per_K": {"300 K": [-317, -138, -37, null], "600 K": [-407, -217, -73, null], "900 K": [-462, -268, -105, null]}, "seebeck_coefficient_with_scattering_by_density_of_states_microvolt_per_K": {"300 K": [-267, -101, -19, null], "600 K": [-356, -169, -40, null], "900 K": [-408, -216, -62, null]}, "seebeck_coefficient_by_axis_microvolt_per_K": {"a": {"300 K": [-317, -138, -37, null], "600 K": [-407, -217, -73, null], "900 K": [-462, -268, -105, null]}, "c": {"300 K": [-317, -138, -37, null], "600 K": [-407, -216, -73, null], "900 K": [-462, -268, -105, null]}}, "conductivity_over_relaxation_time_1e18_per_ohm_m_s": {"300 K": [0.11, 1.1, 9.3, null], "600 K": [0.1, 1.0, 9.2, null], "900 K": [0.1, 0.99, 9.0, null]}, "conductivity_over_relaxation_time_by_axis_1e18_per_ohm_m_s": {"a": {"300 K": [0.11, 1.0, 9.0, null], "600 K": [0.1, 0.99, 8.9, null], "900 K": [0.096, 0.95, 8.7, null]}, "c": {"300 K": [0.12, 1.1, 10, null], "600 K": [0.11, 1.1, 9.8, null], "900 K": [0.11, 1.1, 9.6, null]}}, "fermi_level_above_the_conduction_band_bottom_eV": {"300 K": [-0.03, 0.06, 0.29, null], "600 K": [-0.11, 0.02, 0.28, null], "900 K": [-0.22, -0.03, 0.26, null]}, "conductivity_mass_in_electron_masses": {"300 K": [0.26, 0.26, 0.3, null], "600 K": [0.27, 0.27, 0.31, null], "900 K": [0.28, 0.29, 0.31, null]}, "seebeck_mass_in_electron_masses": {"300 K": [0.25, 0.25, 0.27, null], "600 K": [0.26, 0.26, 0.27, null], "900 K": [0.26, 0.26, 0.27, null]}, "highest_power_factor_over_relaxation_time_1e10_W_per_m_K2_s": {"300 K": 2.0, "600 K": 5.6, "900 K": 10}, "doping_at_that_power_factor_per_cm3": {"300 K": 1e+19, "600 K": 3e+19, "900 K": 6e+19}, "seebeck_coefficient_at_that_power_factor_microvolt_per_K": {"300 K": -131, "600 K": -134, "900 K": -134}, "gap_of_these_bands_eV": 3.19}, "ground_state": {"method": "r²SCAN", "program": "dft", "energy_above_hull_meV_per_atom": 27, "magnetic_order": "none"}, "notes_on_the_results": {"notes": ["The bands have a gap of 3.19 eV, against a gap of 3.19 eV without spin–orbit coupling.", "Within 0.3 eV of their bottom, the conduction bands have minima at Γ (one valley).", "A null Seebeck coefficient at one doping is where the Fermi level would lie over 0.5 eV beyond the gap, which wasn't calculated.", "The remaining notes are on the crystal's structure and ground state.", "The crystal lies 27 meV per atom above another structure of this formula, one from the Materials Project in space group Pna2_1."]}, "run_times": {"this_property": ["r²SCAN+SOC single point with band energies, 3 runs (8 atoms, 5×5×5 k-mesh): from 10 s (bands at 50 k-points) to 12 s (bands at 104 k-points) on 16 vCPUs (AMD EPYC), summing to 32 s.", "BoltzTraP2, band interpolation and Boltzmann transport (8 atoms, 14 bands, 183 irreducible k-points): 12 s on 4 vCPUs (AMD EPYC).", "BoltzTraP2, band interpolation and search for valleys (8 atoms, 14 bands, 183 irreducible k-points): 5 s on 4 vCPUs (AMD EPYC).", "Together these used 9.7 vCPU-minutes."]}}